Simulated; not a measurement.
{"formula": "Ba2GaTiTe5", "space_group": "Cmc2_1", "property": "relaxed structure and formation energy", "method": {"name": "r²SCAN+rVV10", "program": "dft"}, "notes": ["A learned potential took the relaxation's first steps, and DFT finished it. No distortion of lower symmetry was looked for, except any that an order of spins or orbitals brings, so the crystal may be unstable against one.", "The values with spin–orbit coupling rest on a further run, with no atom moved and the spins started along c. All the others leave it out.", "The hull is built from a list of measured and predicted phases of these elements, in the same method. Most of those were relaxed by a learned potential and then loosely by DFT, which in a few left the potential's cell as it was.", "In our tests the cohesive energies of 22 transition metals missed by 0.4 eV per atom on average, and a compound carries its elements' errors in proportion.", "A label such as Ba1 counts that element's sites, in the structure's order.", "The formation energy is relative to bcc Ba, α-Ga, ω-Ti (lower in r²SCAN+rVV10 than its usual form) and trigonal Te.", "Our list of phases has no other structure of this formula, so none was compared.", "Its gap is called direct or indirect in the zone of the magnetic cell, which is twice as large as the crystal's primitive cell and folds its bands.", "Without a U, the gap in r²SCAN+rVV10 of a compound with moments on an open d shell can be several times too narrow.", "r²SCAN+rVV10 can choose the wrong magnetic order, or give one to a crystal that really has none."], "caution": "Some of these results are doubtful; see the notes after them.", "structure": {"cell": {"a": 4.405, "b": 19.767, "c": 13.873}, "sites": [["Ba", "4a", 0, 0.1243, 0], ["Ba", "4a", 0, 0.1328, 0.3787], ["Ga", "4a", 0, 0.4383, 0.2619], ["Ti", "4a", 0, 0.2089, 0.6699], ["Te", "4a", 0, 0.0535, 0.6516], ["Te", "4a", 0, 0.2964, 0.0412], ["Te", "4a", 0, 0.308, 0.3125], ["Te", "4a", 0, 0.3467, 0.6871], ["Te", "4a", 0, 0.5018, 0.4234]], "relaxed_in": "r²SCAN+rVV10", "before_relaxation": {"source": "a calculated one from the Alexandria database", "space_group": "Cmc2_1", "cell": {"a": 4.456, "b": 20.213, "c": 13.926}, "sites": [["Ba", "4a", 0, 0.1256, 0], ["Ba", "4a", 0, 0.1307, 0.3824], ["Ga", "4a", 0, 0.4355, 0.26], ["Ti", "4a", 0, 0.2109, 0.6708], ["Te", "4a", 0, 0.0602, 0.6493], ["Te", "4a", 0, 0.2954, 0.0434], ["Te", "4a", 0, 0.3059, 0.3117], ["Te", "4a", 0, 0.3458, 0.689], ["Te", "4a", 0, 0.4995, 0.423]]}}, "values": {"formation_energy_eV_per_atom": -1.275, "energy_above_hull_meV_per_atom": 36, "cohesive_energy_eV_per_atom": 4.04, "band_gap_eV": 0.39, "gap_is_direct": false, "least_direct_gap_eV": 0.65, "density_g_per_cm3": 5.67, "volume_Å3_per_atom": 33.55, "magnetic_order": "antiferromagnetic", "kind_of_order_is_decided_in_this_method": false, "net_moment_μB_per_formula_unit": 0.0, "formation_energy_with_spin_orbit_eV_per_atom": -1.268, "band_gap_with_spin_orbit_eV": 0.4, "dimensions_of_bonding": 3, "is_polar": true, "nearest_neighbours_Å": {"Ga–Te": 2.57, "Ti–Te": 2.73, "Ba–Te": 3.45}, "neighbours": {"Ba1": "8 Te at 3.45 to 4.10 Å", "Ba2": "8 Te (7 at 3.45 to 3.58 and 1 at 4.10 Å) [1 more Te at 4.85 Å]", "Ga": "4 Te (1 at 2.57, 1 at 2.67 and 2 at 2.69 Å) [GaTe₄ tetrahedron, angles 102 to 118°]", "Ti": "6 Te at 2.73 to 3.08 Å [TiTe₆ octahedron, uneven bonds, angles 81 to 102°]", "Te1": "2 Ga at 2.69 Å (110° apart), 1 Ti at 3.08 Å and 2 Ba at 4.10 Å", "Te2": "2 Ti at 2.84 Å (102° apart) and 3 Ba at 3.45 Å", "Te3": "1 Ga at 2.67 Å, 2 Ti at 2.98 Å and 3 Ba (1 at 3.58 and 2 at 3.66 Å)", "Te4": "1 Ti at 2.73 Å and 4 Ba (2 at 3.45 and 2 at 3.48 Å)", "Te5": "1 Ga at 2.57 Å and 4 Ba (2 at 3.46 and 2 at 3.49 Å)"}, "shortest_distances_of_other_pairs_Å": {"Ga–Ti": 3.87}, "lowest_mixture_of_other_formulas": [{"formula": "BaTe", "space_group": "Fm-3m", "share_of_atoms": 0.356, "formation_energy_eV_per_atom": -2.114, "structure_is_from": "the Materials Project"}, {"formula": "BaGa2Te4", "space_group": "P4/nbm", "share_of_atoms": 0.311, "formation_energy_eV_per_atom": -0.932, "structure_is_by_analogy": true}, {"formula": "Ti5Te8", "space_group": "C2/m", "share_of_atoms": 0.289, "formation_energy_eV_per_atom": -0.867, "structure_is_from": "the Materials Project"}, {"formula": "GaTe", "space_group": "C2/m", "share_of_atoms": 0.044, "formation_energy_eV_per_atom": -0.416, "structure_is_from": "the Materials Project"}], "energy_above_that_mixture_meV_per_atom": 36}, "notes_on_the_results": {"notes": ["Through its 8 Te, Ba1 shares faces with 3 Ba, edges with 3 Ba, 2 Ga and 3 Ti, and corners with 4 Ba, 2 Ga and 3 Ti. Through its 8 Te, Ba2 shares faces with 3 Ba and 1 Ti, edges with 3 Ba and 2 Ti, and corners with 4 Ba, 5 Ga and 2 Ti. Through its 4 Te, Ga shares edges with 2 Ba and 2 Ti, and corners with 7 Ba and 2 Ga (Ga–Te–Ga 110°). Through its 6 Te, Ti shares a face with 1 Ba, edges with 5 Ba, 2 Ga and 2 Ti, and corners with 5 Ba.", "The magnetic order is undecided, since the lowest states are too close to rank with confidence."], "on_the_method": {"known_error": "On compounds with a large volume per atom in our tests, it missed measured formation enthalpies by 0.06 eV per atom and volumes by 1.7% on average. Its competing phases and elements may have used any of our builds. Put on one zero, their energies agreed within 0.13 meV per atom in nine of ten, but about one magnetic run in fifty ended in another state."}}, "run_times": {"relaxation_and_ground_state": ["The learned potential PET-MAD, first guess at the structure, which DFT may not use (18 atoms): 13 s on 4 vCPUs (Intel Xeon).", "r²SCAN+rVV10 single point, 3 runs (18 atoms, 20 k-points): from 18 s (light settings) to 78 s (spin-polarised) on 4 vCPUs (AMD EPYC), summing to 2.3 min.", "r²SCAN+rVV10 single point, 12 runs (spin-polarised): from 19 s (18 atoms, 24 k-points, light settings) to 1.8 min (72 atoms, 12 k-points, light settings) on 16 vCPUs (AMD EPYC), summing to 7.2 min.", "r²SCAN+rVV10 relaxation (18 atoms, 40 k-points, spin-polarised, 8 steps): 69 s on 16 vCPUs (AMD EPYC).", "r²SCAN+rVV10 single point with band energies, 3 runs (36 atoms, spin-polarised): from 57 s (10 k-points, bands at 15 k-points) to 2.7 min (40 k-points, bands at 43 k-points) on 16 vCPUs (AMD EPYC), summing to 5.8 min.", "r²SCAN+rVV10+SOC single point with band energies (36 atoms, 10 k-points, bands at 15 k-points): 2.9 min on 16 vCPUs (AMD EPYC).", "Together these used 4.7 vCPU-hours."]}}